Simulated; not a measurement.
{"formula": "CaAg2PdF6", "space_group": "C2/m", "property": "Bader charges", "method": {"name": "r²SCAN, with Bader's analysis of the density", "program": "our DFT code", "known_error": "In our tests on over 100 crystals, our DFT code's and VASP's mean charges of an element differed by 0.01 e in the median, and by about 0.3 e at most, in perchlorates, where our DFT code's match a calculation with all the electrons."}, "notes": ["Sites are numbered by element in the order of the structure's list, and are given only where an element's atoms differ by 0.05 e or more.", "A Bader charge is not an oxidation state: in a salt it's usually smaller, and in an alloy it also counts how the atoms share the space.", "Our own script averages the atoms' charges, and gives any maximum of the density on a bond between two like atoms of a non-metal or metalloid to those atoms.", "The remaining notes are on the crystal's structure and ground state.", "r²SCAN puts Cu's and Ag's filled d levels too high, so such a compound's gap is typically 1 to 2 eV too narrow, and can close."], "structure": {"cell": {"a": 11.314, "b": 6.111, "c": 4.307, "beta": 101.25}, "sites": [["Ag", "4i", 0.2783, 0, 0.7938], ["Ca", "2a", 0, 0, 0], ["Pd", "2d", 0, 0.5, 0.5], ["F", "4i", 0.1857, 0, 0.2806], ["F", "8j", 0.088, 0.2749, 0.7771]], "relaxed_in": "r²SCAN", "starting_structure": "a calculated one from the Alexandria database"}, "values": {"mean_charges_e": {"Ag": 0.77, "Ca": 1.68, "Pd": 1.1, "F": -0.72}, "charges_of_unlike_sites_e": {"F1": -0.78, "F2": -0.69}, "mean_basin_volumes_Å3": {"Ag": 19.1, "Ca": 11.8, "Pd": 16.2, "F": 13.3}}, "ground_state": {"method": "r²SCAN", "program": "our DFT code", "energy_above_hull_meV_per_atom": 72, "magnetic_order": "none"}, "run_times": {"this_property": ["Our DFT code, r²SCAN single point with Bader charges (10 atoms, 270 k-points): 19 s on 4 vCPUs (AMD EPYC)."]}}